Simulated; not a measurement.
{"formula": "Sc8As4S3", "space_group": "C2/m", "property": "electron–phonon coupling and superconductivity", "method": {"name": "Harmonic phonons and their coupling to the electrons by linear response in r²SCAN, without spin–orbit coupling, and then the isotropic Eliashberg equations, with an assumed μ* of 0.13, the conventional value (arXiv:cond-mat/9604124), which we take at the phonons' root mean square energy", "program": "dft", "known_error": "In our tests on 39 superconductors it gave 0.3 to 5.5 times the measured transition temperature, and typically 1.3 times, on 20 its λ was typically 1.5 times the value inferred from experiment, and a few metals that hardly superconduct, or don't, got transitions of up to 12 K."}, "notes": ["The mesh of phonons stands for a supercell 13 Å wide. The electrons' smearing of 0.4 eV, with which the phonons were calculated, can hide a weak charge-density wave. For the sums over the Fermi surface, the phonons and their coupling were interpolated onto a much denser mesh.", "With an eighth of the points on the mesh for the Fermi surface, λ comes out within 1%. The full mesh's density of states is within 3% of the converged one. The phonons' own mesh wasn't refined. At q = (0, 0, 0.5), q = (0.5, 0.5, 0) and q = (1, 0, −0.5) in the reciprocal axes of the cell that is given, where a distortion would double the primitive cell, the phonons are merely interpolated, so an instability there could be missed.", "A transition temperature of zero means that none was found down to 0.1 K."], "values": {"electron_phonon_coupling_lambda": 0.31, "lambda_by_the_element_that_moves": {"Sc": 0.18, "As": 0.08, "S": 0.05}, "three_lowest_branches_share_of_lambda_percent": 8, "most_strongly_coupled_share_of_the_zone_that_gives_half_of_lambda_percent": 46, "superconducting_temperature_K": 0.0, "superconducting_temperature_at_other_mu_star_K": {"0.10": 0.16, "0.16": 0}, "superconducting_temperature_anisotropic_K": 0.0, "sommerfeld_coefficient_with_phonon_enhancement_mJ_per_K2_per_mol_of_formula_units": 23, "states_of_both_spins_at_fermi_level_per_eV_per_atom": 0.49, "plasma_energy_eV": 2.9, "root_mean_square_fermi_speed_1e6_m_per_s": 0.37, "coupling_weighted_logarithmic_mean_phonon_energy_meV": 22, "coupling_weighted_root_mean_square_phonon_energy_meV": 25, "lambda_times_mean_square_phonon_energy_meV2": 190, "phonon_energy_below_which_half_of_lambda_lies_meV": 22, "highest_phonon_energy_meV": 37}, "structure": {"cell": {"a": 10.638, "b": 10.65, "c": 7.512, "beta": 134.74}, "sites": [["Sc", "4g", 0, 0.2493, 0], ["Sc", "4h", 0, 0.25, 0.5], ["Sc", "4i", 0.2456, 0, 0.4945], ["Sc", "4i", 0.2488, 0, 0.9966], ["As", "2a", 0, 0, 0], ["As", "2d", 0, 0.5, 0.5], ["As", "4e", 0.25, 0.25, 0], ["S", "2c", 0, 0, 0.5], ["S", "4f", 0.25, 0.25, 0.5]], "relaxed_in": "r²SCAN", "starting_structure": "a calculated one from the Alexandria database"}, "ground_state": {"method": "r²SCAN", "program": "dft", "energy_above_hull_meV_per_atom": 39, "magnetic_order": "none"}, "run_times": {"this_property": ["r²SCAN single point, 2 runs (15 atoms): 7 s (3×3×3 k-mesh) and 37 s (300 k-points) on 4 vCPUs (Intel Xeon).", "r²SCAN relaxation (15 atoms, 5×5×5 k-mesh, 2 steps): 29 s on 4 vCPUs (AMD EPYC).", "r²SCAN DFPT electron–phonon coupling with its ground state, Boltzmann resistivity and Eliashberg equations (15 atoms, 216 k-points, 8-point q-mesh, 4,096-point fine k- and q-mesh): 30 min on 60 vCPUs (AMD EPYC).", "Together these used 30 vCPU-hours."]}}